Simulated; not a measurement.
{"formula": "Mn6O11F", "space_group": "P1", "property": "refractive index and optical absorption", "method": {"name": "r²SCAN+U by independent particles, moved to HSE06's gap, without excitons, local fields, phonons or spin–orbit coupling", "program": "dft", "known_error": "We have no test on magnets, and in our tests on 54 other crystals with direct gaps over 1.2 eV, it missed the refractive index measured below the gap by 3% on average."}, "notes": ["HSE06 can hold up moments and open a false gap in a compound that is really a metal, as many with one d electron or a mixed valence are.", "The onsets share the error of HSE06's gap. In our tests on 44 magnetic insulators of 3d metals, HSE06 missed the measured gap, mostly an edge of absorption, by 0.7 eV on average, and was usually too wide.", "The remaining notes are on the crystal's structure and ground state.", "In our tests on oxides, the gap in r²SCAN with a U missed measured ones by 0.5 eV on average, and was about as often too wide as too narrow.", "r²SCAN+U can choose the wrong magnetic order, or give one to a crystal that really has none."], "caution": "Some of these results are doubtful; see the notes after them.", "values": {"refractive_index_at_long_wavelengths": 2.82, "electronic_permittivity": 7.97, "refractive_index_at_589_nm": 3.33, "refractive_index_at_589_nm_by_polarisation": {"at 35° from a": 3.29, "at 40° from b": 3.11, "at 22° from c": 3.79}, "birefringence_at_long_wavelengths": 0.237, "birefringence_at_589_nm": 0.673, "abbe_number": null, "onset_of_direct_absorption_at_1_per_μm_eV": 1.81, "onset_above_band_gap_eV": 0.35, "onset_of_direct_absorption_at_10_per_μm_eV": 1.98, "direct_absorption_at_589_nm_per_μm": 29, "efficiency_of_an_ideal_solar_cell_0.5_μm_thick_by_direct_absorption_percent": 20.4}, "structure": {"cell": {"a": 4.455, "b": 5.294, "c": 7.296, "alpha": 85.65, "beta": 89.03, "gamma": 88.71}, "sites": [["Mn", "1a", 0, 0, 0], ["Mn", "1a", 0.0022, 0.667, 0.3355], ["Mn", "1a", 0.0168, 0.3438, 0.6729], ["Mn", "1a", 0.4858, 0.1657, 0.3209], ["Mn", "1a", 0.498, 0.8268, 0.6708], ["Mn", "1a", 0.5128, 0.5067, 0.0055], ["O", "1a", 0.1948, 0.7061, 0.1033], ["O", "1a", 0.1962, 0.0337, 0.7703], ["O", "1a", 0.1949, 0.3702, 0.4317], ["O", "1a", 0.307, 0.206, 0.0991], ["O", "1a", 0.3047, 0.8703, 0.434], ["O", "1a", 0.3266, 0.5435, 0.7753], ["O", "1a", 0.6946, 0.4617, 0.2361], ["O", "1a", 0.6994, 0.8003, 0.9008], ["O", "1a", 0.809, 0.2972, 0.9021], ["O", "1a", 0.8114, 0.6393, 0.5663], ["O", "1a", 0.8056, 0.9639, 0.232], ["F", "1a", 0.6832, 0.1363, 0.5569]], "relaxed_in": "r²SCAN+U (U = 1.7 eV on Mn)", "starting_structure": "a calculated one from the Materials Project"}, "ground_state": {"method": "r²SCAN+U", "program": "dft", "energy_above_hull_meV_per_atom": 30, "magnetic_order": "antiferromagnetic", "kind_of_order_is_decided_in_this_method": false}, "notes_on_the_results": {"notes": ["Every transition is moved up by 1.01 eV, which makes the least direct gap 1.77 eV, as in HSE06. The band gap in HSE06 is 1.46 eV, and without phonons nothing is absorbed between the two. The calculated cell, of 36 atoms, is nearly 6 copies of a smaller one, whose bands it folds together, so the least direct gap here may be an indirect gap of that smaller cell.", "The transition across r²SCAN+U's least direct gap is weak: its Kane energy 2|p|²/m is 0.03 eV, as a mean over polarisations. The first transition at that point whose mean Kane energy is 1 eV or more lies 3.03 eV higher.", "Some polarisation reaches 1 per μm at 1.77 eV, and at 1.99 eV all of them do, a spread of 0.22 eV. The first polarisation lies at 43° from a and the last at 51° from b, 85° apart.", "Up to 9 eV, the mean ε₂, smoothed by 0.1 eV, has peaks of 7.0 at 2.1 eV and 10 at 4.9 eV.", "Light of 589 nm lies above the direct gap, so the index there is the real part of a complex one, which we haven't tested and which can change fast with the wavelength. The mean index doesn't rise from 656 nm to 486, where it is 3.60 and 2.76, so it has no Abbe number.", "Sunlight (AM1.5G) offers 30.5 mA/cm² above the band gap of 1.46 eV, of which a film 500 nm thick on a mirror, with no reflection at its front, absorbs 19.2 by direct transitions. With only the radiative loss of a perfect absorber with that gap, a film's efficiency would be 20.4%. That is as uncertain as the absorption near the edge.", "The shift exceeds the gap that it corrects, so the strength of the absorption near the edge is uncertain. Where that absorption is strong, the index is uncertain too, even at long wavelengths. In a magnet one shift for all transitions is crude, and those within an ion's own shell, which colour many such crystals, are missing.", "The remaining notes are on the crystal's structure and ground state.", "The magnetic order is undecided, since the lowest states are too close to rank with confidence.", "Against the structure on which the magnetic orders were first compared, the lowest one's relaxation shifts atoms by up to 0.09 Å."]}, "run_times": {"this_property": ["HSE06 single point with band energies (36 atoms, 24 k-points, bands at 6 k-points, spin-polarised): 4.0 min on 16 vCPUs (Intel Xeon).", "r²SCAN+U single point with independent-particle optics (36 atoms, 280 k-points, 70-point k-mesh for the optics, 308 bands, k·p interpolation between the k-points, spin-polarised): 8.4 min on 16 vCPUs (Intel Xeon).", "r²SCAN+U single point with independent-particle optics (36 atoms, 280 k-points, 1 k-point for the optics, 104 empty bands, spin-polarised): 14 min on 16 vCPUs (AMD EPYC).", "Together these used 7.1 vCPU-hours."]}}